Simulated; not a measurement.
{"formula": "V4CSe5", "space_group": "C2/m", "property": "magnetic moments under pressure", "method": {"name": "r²SCAN, from cells of slightly less and more volume with the shape and atoms relaxed, at 0 K", "program": "dft", "known_error": "In our tests of r²SCAN on three strongly magnetic metals, the net moment's fall with pressure was within 12% of the measured one in two of them, but three times too small in YFe₂, and in 29 crystals whose d ln m/d ln V was 1 or more, another meta-GGA found no magnetic order in half, and typically differed by a factor of two in the rest."}, "notes": ["The remaining notes are on the crystal's structure and ground state.", "Without a U, r²SCAN can turn an insulating sulfide or selenide with moments into a metal, as r²SCAN did GaV₄S₈ in our tests, though most such metals had no gap in HSE06 either.", "r²SCAN can give a metal moments that are too large, or that the real one lacks, and can choose the wrong order."], "caution": "Some of these results are doubtful; see the notes after them.", "values": {"log_moment_slope_with_log_volume": 1.03, "hydrostatic_bulk_modulus_GPa": null}, "structure": {"cell": {"a": 15.929, "b": 3.331, "c": 6.926, "beta": 102.7}, "sites": [["V", "4i", 0.124, 0, 0.0642], ["V", "4i", 0.4994, 0, 0.2055], ["C", "2a", 0, 0, 0], ["Se", "2c", 0, 0, 0.5], ["Se", "4i", 0.3384, 0, 0.1625], ["Se", "4i", 0.3422, 0, 0.6725]], "relaxed_in": "r²SCAN", "starting_structure": "a calculated one from the Alexandria database"}, "ground_state": {"method": "r²SCAN", "program": "dft", "energy_above_hull_meV_per_atom": 181, "magnetic_order": "antiferromagnetic"}, "notes_on_the_results": {"notes": ["With 2% less and more volume (steps of 0.02 in ln V), and the shape and atoms relaxed, in the same magnetic order, the pressure changes by +0.54 and −0.41 GPa, which is a bulk modulus of 23.8 GPa. Each 1% of volume changes a by 0.78%, b by 0.09% and c by 0.10%, and the angles too. Since layers, chains and molecules are too easily squeezed without dispersion forces, that modulus can't be trusted, and nor can a slope per GPa, so neither counts as a result.", "The integral of the spin density's size, which is 0.41 μB per atom, changes by −2.14% when squeezed and by +1.97% when stretched, so d ln m/d ln V is 1.03."]}, "run_times": {"this_property": ["r²SCAN relaxation in a fixed cell, 9 runs (10 atoms, 525 k-points, spin-polarised): from 47 s (4 steps) to 3.8 min (5 steps) on 16 vCPUs, summing to 22 min."]}}